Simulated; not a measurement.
{"formula": "Na2CuMnCl6", "space_group": "P1", "property": "magnetic ground state among collinear orders", "method": {"name": "r²SCAN+U (U = 1.7 eV on Mn)", "program": "dft", "known_error": "On oxides and halides with a U in our tests, it told rightly whether a magnet has a net moment or is an antiferromagnet in 158 of 184, missed measured ordered moments by 0.3 μB on average, and gave an order to 10 of 11 that really have none. Its competing phases and elements may have used any of our builds. Put on one zero, their energies agreed within 0.13 meV per atom in nine of ten, but about one magnetic run in fifty ended in another state."}, "notes": ["The moments are spins alone, and a site's is that within a sphere whose radius is about 0.4 of its atom's shortest bond.", "A label such as Cl4 counts that element's sites, in the structure's order.", "r²SCAN binds monovalent Cu in halides too weakly against divalent Cu and the metal, by 0.3 to 0.5 eV for each Cu atom in our tests against measurement. So it makes the real CuCl, CuBr and CuI unstable, and halides with less Cu too stable."], "caution": "Some of these results are doubtful; see the notes after them.", "values": {"magnetic_order": "ferrimagnetic", "kind_of_order_is_decided_in_this_method": false, "net_moment_μB_per_formula_unit": 4.0, "magnetisation_T": 0.19, "site_moments_μB": {"Cu": -0.59, "Mn": 4.42, "Cl4": -0.07, "Cl6": -0.05, "Cl5": -0.06, "Cl3": -0.07}, "list_of_orders_from_another_structure_or_filling": [{"order": "spins opposed in 2/3 of the Mn–Mn pairs at 6.51 Å and 1/3 at 7.69 Å", "energy_meV_per_magnetic_atom": -23}, {"order": "spins opposed in 2/3 of the Mn–Mn pairs at 6.51 Å and 2/3 at 7.69 Å", "energy_meV_per_magnetic_atom": -23}, {"order": "parallel spins on Mn with Cu opposed", "energy_meV_per_magnetic_atom": -12.1}, {"order": "spins opposed in none of the Mn–Mn pairs at 6.51 Å and all at 7.69 Å", "energy_meV_per_magnetic_atom": -11.1}, {"order": "parallel spins", "energy_meV_per_magnetic_atom": 0}]}, "structure": {"cell": {"a": 6.421, "b": 6.434, "c": 7.533, "alpha": 89.48, "beta": 65.73, "gamma": 62.43}, "sites": [["Na", "1a", 0, 0, 0], ["Na", "1a", 0.0028, 0.4925, 0.4937], ["Cu", "1a", 0.6492, 0.6654, 0.009], ["Mn", "1a", 0.344, 0.3057, 0.9701], ["Cl", "1a", 0.1811, 0.2477, 0.7474], ["Cl", "1a", 0.2045, 0.0821, 0.2214], ["Cl", "1a", 0.5082, 0.5777, 0.7926], ["Cl", "1a", 0.5088, 0.428, 0.1977], ["Cl", "1a", 0.7842, 0.8956, 0.7961], ["Cl", "1a", 0.8641, 0.6851, 0.1878]], "relaxed_in": "r²SCAN+U (U = 1.7 eV on Mn)", "starting_structure": "a calculated one from the Alexandria database"}, "ground_state": {"method": "r²SCAN+U", "program": "dft", "energy_above_hull_meV_per_atom": 37}, "notes_on_the_results": {"notes": ["By their coarse meshes of k-points, the list's energies can be several meV off.", "The runs in the list of orders had another structure, spin state or filling of the orbitals than the ground state, so their energies don't measure the coupling of its spins.", "The crystal's relaxation began in space group R3 with 10 atoms in the primitive cell, and didn't keep that symmetry.", "The magnetic order is undecided, since an order that lay near or below parallel spins in rougher runs has no final run on this structure. The values are for the lowest that has one. Spins are opposed in all of the Cu–Mn pairs at 3.73 Å and in all at 3.84 Å.", "This is the lowest state found from 21 collinear starts. The list's distances and energies, per Cu or Mn atom, are from rougher runs with fewer k-points, on one structure from earlier in the search, far from the final one. With the two compared states relaxed and with the full k-points, the best other state whose large spins aren't parallel lies 2.1 meV per Cu or Mn atom higher. The list leaves out further states, from +1.0 up. In the list, the states at −12.1, −11.1 and 0 are metals.", "Parallel spins gain 295 meV per Cu or Mn atom on leaving the crystal's symmetry, under which the electrons share a degenerate level's orbitals equally. That comes from filling some of those orbitals rather than others, together with the distortion, and mostly from the filling if the atoms hardly move.", "Another order, which lay 23 meV per Cu or Mn atom below parallel spins in the rougher runs, has no final run on this state's structure. So their lead may be smaller.", "The crystal has moments on Cu, which has no U, and in our tests on such compounds the gap in r²SCAN+U was typically a third of HSE06's."]}}